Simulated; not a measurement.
{"formula": "Sr3Pd3In8", "space_group": "C2/m", "property": "Bader charges", "method": {"name": "r²SCAN, with Bader's analysis of the density", "program": "our DFT code", "known_error": "In our tests on over 100 crystals, our DFT code's and VASP's mean charges of an element differed by 0.01 e in the median, and by about 0.3 e at most, in perchlorates, where our DFT code's match a calculation with all the electrons."}, "notes": ["Sites are numbered by element in the order of the structure's list, and are given only where an element's atoms differ by 0.05 e or more.", "A Bader charge is not an oxidation state: in a salt it's usually smaller, and in an alloy it also counts how the atoms share the space.", "Our own script averages the atoms' charges, and gives any maximum of the density on a bond between two like atoms of a non-metal or metalloid to those atoms.", "Electrons between the atoms, as in an electride, count as an atom's unless the density has a maximum there."], "structure": {"cell": {"a": 17.355, "b": 4.875, "c": 9.729, "beta": 123.61}, "sites": [["Sr", "2a", 0, 0, 0], ["Sr", "4i", 0.2845, 0, 0.2885], ["Pd", "2c", 0, 0, 0.5], ["Pd", "4i", 0.3432, 0, 0.0045], ["In", "4i", 0.1365, 0, 0.4326], ["In", "4i", 0.1481, 0, 0.858], ["In", "4i", 0.3476, 0, 0.7295], ["In", "4i", 0.4926, 0, 0.3277]], "relaxed_in": "r²SCAN", "starting_structure": "a calculated one from the Alexandria database"}, "values": {"mean_charges_e": {"Sr": 1.33, "Pd": -0.97, "In": -0.13}, "charges_of_unlike_sites_e": {"Sr1": 1.38, "Sr2": 1.31, "Pd1": -0.87, "Pd2": -1.03, "In1": -0.34, "In2": 0.12, "In3": -0.42, "In4": 0.11}, "mean_basin_volumes_Å3": {"Sr": 19.6, "Pd": 25.3, "In": 26.0}}, "ground_state": {"method": "r²SCAN", "program": "our DFT code", "energy_above_hull_meV_per_atom": 54, "magnetic_order": "none"}, "run_times": {"this_property": ["Our DFT code, r²SCAN single point with Bader charges (14 atoms, 240 k-points): 10 s on 16 vCPUs (AMD EPYC)."]}}